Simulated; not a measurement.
{"series": "Responses to fields and strains: GaN with n Zn on cation sites and n O on anion sites, in a cell of 48 formula units, stress-free", "what_changes": "the number n", "about": "These values are gathered from the members' own records, and the series may have further members that aren't given here. A pair of members is compared in the methods that have both. The methods disagree on it if two put it in opposite orders, each by more than any stated margin, and it's otherwise too close to tell if one is within that margin. Signs are counted likewise. A percentage is null where the mean size is within the margin. Agreement between methods doesn't show that they're right.", "quantities": [{"quantity": "the wurtzite phase's static permittivity along c", "methods_and_checks": ["DFT, for one domain at 0 K, from structures that the learned potential PET-MAD proposed. Each functional has its own relaxations. Against measurements, the static permittivity of stress-free cells in r²SCAN+rVV10 had errors of +0 to +1% (2 values) in GaN."], "members": [{"member": "n = 0 (Ga48N48)", "r²SCAN+rVV10": 10.54, "r²SCAN": 10.63, "PBEsol": 11.19, "LDA": 10.7, "HSE06": 10.28}, {"member": "n = 1 (Ga47ZnN47O)", "r²SCAN+rVV10": 10.58, "r²SCAN": 10.67, "PBEsol": 11.24, "LDA": 10.75, "HSE06": 10.32}, {"member": "n = 2 (Ga46Zn2N46O2)", "r²SCAN+rVV10": 10.61, "r²SCAN": 10.71, "PBEsol": 11.29, "LDA": 10.79, "HSE06": 10.35}, {"member": "n = 4 (Ga44Zn4N44O4)", "r²SCAN+rVV10": 10.67, "r²SCAN": 10.78, "PBEsol": 11.38, "LDA": 10.86, "HSE06": 10.42}], "agreement": {"margin": 0.05, "all methods": {"on_each_member's_sign": {"agree": 4, "disagree": 0}, "on_each_pair's_order": {"agree": 4, "disagree": 0, "too_close_to_tell": 2}}, "r²SCAN against r²SCAN+rVV10": {"on_each_member's_sign": {"agree": 4, "disagree": 0}, "on_each_pair's_order": {"agree": 4, "disagree": 0, "too_close_to_tell": 2}, "mean_difference": 0.0975, "mean_absolute_difference_as_percent_of_the_mean_size": 0.9, "mean_absolute_difference_in_changes_between_members_as_percent_of_their_mean_size": 16.7}, "PBEsol against r²SCAN+rVV10": {"on_each_member's_sign": {"agree": 4, "disagree": 0}, "on_each_pair's_order": {"agree": 4, "disagree": 0, "too_close_to_tell": 2}, "mean_difference": 0.675, "mean_absolute_difference_as_percent_of_the_mean_size": 6.4, "mean_absolute_difference_in_changes_between_members_as_percent_of_their_mean_size": 47.6}, "LDA against r²SCAN+rVV10": {"on_each_member's_sign": {"agree": 4, "disagree": 0}, "on_each_pair's_order": {"agree": 4, "disagree": 0, "too_close_to_tell": 2}, "mean_difference": 0.175, "mean_absolute_difference_as_percent_of_the_mean_size": 1.7, "mean_absolute_difference_in_changes_between_members_as_percent_of_their_mean_size": 23.8}, "HSE06 against r²SCAN+rVV10": {"on_each_member's_sign": {"agree": 4, "disagree": 0}, "on_each_pair's_order": {"agree": 4, "disagree": 0, "too_close_to_tell": 2}, "mean_difference": -0.257, "mean_absolute_difference_as_percent_of_the_mean_size": 2.4, "mean_absolute_difference_in_changes_between_members_as_percent_of_their_mean_size": 7.1}}}, {"quantity": "the wurtzite phase's e33, in C/m²", "methods_and_checks": ["DFT, for one domain at 0 K, from structures that the learned potential PET-MAD proposed. Each functional has its own relaxations. This quantity wasn't checked against measurements in GaN."], "members": [{"member": "n = 0 (Ga48N48)", "r²SCAN+rVV10": 0.79, "r²SCAN": 0.73, "PBEsol": 0.75, "LDA": 0.81, "HSE06": 0.77}, {"member": "n = 1 (Ga47ZnN47O)", "r²SCAN+rVV10": 0.8, "r²SCAN": 0.74, "PBEsol": 0.76, "LDA": 0.82, "HSE06": 0.78}, {"member": "n = 2 (Ga46Zn2N46O2)", "r²SCAN+rVV10": 0.81, "r²SCAN": 0.75, "PBEsol": 0.76, "LDA": 0.83, "HSE06": 0.79}, {"member": "n = 4 (Ga44Zn4N44O4)", "r²SCAN+rVV10": 0.82, "r²SCAN": 0.75, "PBEsol": 0.77, "LDA": 0.84, "HSE06": 0.79}], "agreement": {"margin": 0.015, "all methods": {"on_each_member's_sign": {"agree": 4, "disagree": 0}, "on_each_pair's_order": {"agree": 1, "disagree": 0, "too_close_to_tell": 5}}, "r²SCAN against r²SCAN+rVV10": {"on_each_member's_sign": {"agree": 4, "disagree": 0}, "on_each_pair's_order": {"agree": 2, "disagree": 0, "too_close_to_tell": 4}, "mean_difference": -0.0625, "mean_absolute_difference_as_percent_of_the_mean_size": 7.8, "mean_absolute_difference_in_changes_between_members_as_percent_of_their_mean_size": 30.0}, "PBEsol against r²SCAN+rVV10": {"on_each_member's_sign": {"agree": 4, "disagree": 0}, "on_each_pair's_order": {"agree": 1, "disagree": 0, "too_close_to_tell": 5}, "mean_difference": -0.045, "mean_absolute_difference_as_percent_of_the_mean_size": 5.6, "mean_absolute_difference_in_changes_between_members_as_percent_of_their_mean_size": 40.0}, "LDA against r²SCAN+rVV10": {"on_each_member's_sign": {"agree": 4, "disagree": 0}, "on_each_pair's_order": {"agree": 3, "disagree": 0, "too_close_to_tell": 3}, "mean_difference": 0.02, "mean_absolute_difference_as_percent_of_the_mean_size": 2.5, "mean_absolute_difference_in_changes_between_members_as_percent_of_their_mean_size": 0.0}, "HSE06 against r²SCAN+rVV10": {"on_each_member's_sign": {"agree": 4, "disagree": 0}, "on_each_pair's_order": {"agree": 2, "disagree": 0, "too_close_to_tell": 4}, "mean_difference": -0.0225, "mean_absolute_difference_as_percent_of_the_mean_size": 2.8, "mean_absolute_difference_in_changes_between_members_as_percent_of_their_mean_size": 30.0}}}, {"quantity": "the wurtzite phase's d33 with its plane clamped, in pm/V", "methods_and_checks": ["DFT, for one domain at 0 K, from structures that the learned potential PET-MAD proposed. Each functional has its own relaxations. This quantity wasn't checked against measurements in GaN."], "members": [{"member": "n = 0 (Ga48N48)", "r²SCAN+rVV10": 1.96, "r²SCAN": 1.82, "PBEsol": 1.96, "LDA": 1.98, "HSE06": 1.92}, {"member": "n = 1 (Ga47ZnN47O)", "r²SCAN+rVV10": 2.01, "r²SCAN": 1.87, "PBEsol": 2.01, "LDA": 2.03, "HSE06": 1.97}, {"member": "n = 2 (Ga46Zn2N46O2)", "r²SCAN+rVV10": 2.06, "r²SCAN": 1.92, "PBEsol": 2.06, "LDA": 2.08, "HSE06": 2.02}, {"member": "n = 4 (Ga44Zn4N44O4)", "r²SCAN+rVV10": 2.14, "r²SCAN": 1.99, "PBEsol": 2.13, "LDA": 2.15, "HSE06": 2.08}], "agreement": {"margin": 0.05, "all methods": {"on_each_member's_sign": {"agree": 4, "disagree": 0}, "on_each_pair's_order": {"agree": 4, "disagree": 0, "too_close_to_tell": 2}}, "r²SCAN against r²SCAN+rVV10": {"on_each_member's_sign": {"agree": 4, "disagree": 0}, "on_each_pair's_order": {"agree": 4, "disagree": 0, "too_close_to_tell": 2}, "mean_difference": -0.142, "mean_absolute_difference_as_percent_of_the_mean_size": 7.0, "mean_absolute_difference_in_changes_between_members_as_percent_of_their_mean_size": 5.1}, "PBEsol against r²SCAN+rVV10": {"on_each_member's_sign": {"agree": 4, "disagree": 0}, "on_each_pair's_order": {"agree": 4, "disagree": 0, "too_close_to_tell": 2}, "mean_difference": -0.0025, "mean_absolute_difference_as_percent_of_the_mean_size": 0.1, "mean_absolute_difference_in_changes_between_members_as_percent_of_their_mean_size": 5.1}, "LDA against r²SCAN+rVV10": {"on_each_member's_sign": {"agree": 4, "disagree": 0}, "on_each_pair's_order": {"agree": 4, "disagree": 0, "too_close_to_tell": 2}, "mean_difference": 0.0175, "mean_absolute_difference_as_percent_of_the_mean_size": 0.9, "mean_absolute_difference_in_changes_between_members_as_percent_of_their_mean_size": 5.1}, "HSE06 against r²SCAN+rVV10": {"on_each_member's_sign": {"agree": 4, "disagree": 0}, "on_each_pair's_order": {"agree": 4, "disagree": 0, "too_close_to_tell": 2}, "mean_difference": -0.045, "mean_absolute_difference_as_percent_of_the_mean_size": 2.2, "mean_absolute_difference_in_changes_between_members_as_percent_of_their_mean_size": 10.2}}}, {"quantity": "the wurtzite phase's thickness coupling kt², in %", "methods_and_checks": ["DFT, for one domain at 0 K, from structures that the learned potential PET-MAD proposed. Each functional has its own relaxations. This quantity wasn't checked against measurements in GaN."], "members": [{"member": "n = 0 (Ga48N48)", "r²SCAN+rVV10": 1.6, "r²SCAN": 1.4, "PBEsol": 1.5, "LDA": 1.7, "HSE06": 1.6}, {"member": "n = 1 (Ga47ZnN47O)", "r²SCAN+rVV10": 1.7, "r²SCAN": 1.4, "PBEsol": 1.5, "LDA": 1.7, "HSE06": 1.7}, {"member": "n = 2 (Ga46Zn2N46O2)", "r²SCAN+rVV10": 1.7, "r²SCAN": 1.5, "PBEsol": 1.5, "LDA": 1.8, "HSE06": 1.7}, {"member": "n = 4 (Ga44Zn4N44O4)", "r²SCAN+rVV10": 1.8, "r²SCAN": 1.6, "PBEsol": 1.6, "LDA": 1.8, "HSE06": 1.7}], "agreement": {"margin": 0.15, "all methods": {"on_each_member's_sign": {"agree": 4, "disagree": 0}, "on_each_pair's_order": {"agree": 0, "disagree": 0, "too_close_to_tell": 6}}, "r²SCAN against r²SCAN+rVV10": {"on_each_member's_sign": {"agree": 4, "disagree": 0}, "on_each_pair's_order": {"agree": 1, "disagree": 0, "too_close_to_tell": 5}, "mean_difference": -0.225, "mean_absolute_difference_as_percent_of_the_mean_size": 13.2, "mean_absolute_difference_in_changes_between_members_as_percent_of_their_mean_size": null}, "PBEsol against r²SCAN+rVV10": {"on_each_member's_sign": {"agree": 4, "disagree": 0}, "on_each_pair's_order": {"agree": 0, "disagree": 0, "too_close_to_tell": 6}, "mean_difference": -0.175, "mean_absolute_difference_as_percent_of_the_mean_size": 10.3, "mean_absolute_difference_in_changes_between_members_as_percent_of_their_mean_size": null}, "LDA against r²SCAN+rVV10": {"on_each_member's_sign": {"agree": 4, "disagree": 0}, "on_each_pair's_order": {"agree": 0, "disagree": 0, "too_close_to_tell": 6}, "mean_difference": 0.05, "mean_absolute_difference_as_percent_of_the_mean_size": 2.9, "mean_absolute_difference_in_changes_between_members_as_percent_of_their_mean_size": null}, "HSE06 against r²SCAN+rVV10": {"on_each_member's_sign": {"agree": 4, "disagree": 0}, "on_each_pair's_order": {"agree": 0, "disagree": 0, "too_close_to_tell": 6}, "mean_difference": -0.025, "mean_absolute_difference_as_percent_of_the_mean_size": 1.5, "mean_absolute_difference_in_changes_between_members_as_percent_of_their_mean_size": null}}}, {"quantity": "the wurtzite phase's C33, in GPa", "methods_and_checks": ["DFT, for one domain at 0 K, from structures that the learned potential PET-MAD proposed. Each functional has its own relaxations. Against measurements, the stiffness of stress-free cells in r²SCAN+rVV10 had errors of −2 to +5% (5 values) in GaN."], "members": [{"member": "n = 0 (Ga48N48)", "r²SCAN+rVV10": 404.0, "r²SCAN": 399.0, "PBEsol": 382.0, "LDA": 409.0, "HSE06": 401.0}, {"member": "n = 1 (Ga47ZnN47O)", "r²SCAN+rVV10": 398.0, "r²SCAN": 394.0, "PBEsol": 377.0, "LDA": 404.0, "HSE06": 396.0}, {"member": "n = 2 (Ga46Zn2N46O2)", "r²SCAN+rVV10": 393.0, "r²SCAN": 388.0, "PBEsol": 371.0, "LDA": 398.0, "HSE06": 390.0}, {"member": "n = 4 (Ga44Zn4N44O4)", "r²SCAN+rVV10": 383.0, "r²SCAN": 378.0, "PBEsol": 362.0, "LDA": 389.0, "HSE06": 380.0}], "agreement": {"margin": 1.5, "all methods": {"on_each_member's_sign": {"agree": 4, "disagree": 0}, "on_each_pair's_order": {"agree": 6, "disagree": 0}}, "r²SCAN against r²SCAN+rVV10": {"on_each_member's_sign": {"agree": 4, "disagree": 0}, "on_each_pair's_order": {"agree": 6, "disagree": 0}, "mean_difference": -4.75, "mean_absolute_difference_as_percent_of_the_mean_size": 1.2, "mean_absolute_difference_in_changes_between_members_as_percent_of_their_mean_size": 4.4}, "PBEsol against r²SCAN+rVV10": {"on_each_member's_sign": {"agree": 4, "disagree": 0}, "on_each_pair's_order": {"agree": 6, "disagree": 0}, "mean_difference": -21.5, "mean_absolute_difference_as_percent_of_the_mean_size": 5.4, "mean_absolute_difference_in_changes_between_members_as_percent_of_their_mean_size": 5.9}, "LDA against r²SCAN+rVV10": {"on_each_member's_sign": {"agree": 4, "disagree": 0}, "on_each_pair's_order": {"agree": 6, "disagree": 0}, "mean_difference": 5.5, "mean_absolute_difference_as_percent_of_the_mean_size": 1.4, "mean_absolute_difference_in_changes_between_members_as_percent_of_their_mean_size": 5.9}, "HSE06 against r²SCAN+rVV10": {"on_each_member's_sign": {"agree": 4, "disagree": 0}, "on_each_pair's_order": {"agree": 6, "disagree": 0}, "mean_difference": -2.75, "mean_absolute_difference_as_percent_of_the_mean_size": 0.7, "mean_absolute_difference_in_changes_between_members_as_percent_of_their_mean_size": 4.4}}}]}